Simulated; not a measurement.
{"formula": "Pd7SnSi2", "space_group": "I4/mmm", "property": "band gap", "method": {"name": "HSE06, without phonons or spin–orbit coupling", "program": "dft", "known_error": "In our tests HSE06 closed several narrow gaps, of up to 0.3 eV, and an optical one of 0.75 eV. A zero can also be false where the real crystal has a lower symmetry."}, "structure": {"cell": {"a": 3.975, "c": 19.686}, "sites": [["Pd", "2a", 0, 0, 0], ["Pd", "4d", 0, 0.5, 0.25], ["Pd", "8g", 0, 0.5, 0.105], ["Sn", "2b", 0, 0, 0.5], ["Si", "4e", 0, 0, 0.1747]], "relaxed_in": "r²SCAN", "starting_structure": "a calculated one from the Alexandria database"}, "values": {"band_gap_eV": 0.0, "band_gap_with_spin_orbit_eV": null}, "ground_state": {"method": "r²SCAN", "program": "dft", "energy_above_hull_meV_per_atom": 17, "band_gap_eV": 0.0, "band_gap_with_spin_orbit_eV": 0.0, "magnetic_order": "none"}, "notes_on_the_results": {"notes": ["HSE06 with spin–orbit coupling wasn't run, since so plain a metal would have no gap with it either."]}, "run_times": {"this_property": ["HSE06 single point with band energies (10 atoms, 147 k-points, bands at 10 k-points): 38 s on 16 vCPUs (AMD EPYC)."]}}